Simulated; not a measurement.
{"formula": "CuAs2Cl", "space_group": "R3m", "property": "relaxed structure and formation energy", "method": {"name": "r²SCAN+rVV10", "program": "dft", "known_error": "On layered crystals in our tests, it missed measured formation enthalpies by 0.08 eV per atom and volumes by 1.9% on average. Its competing phases and elements may have used any of our builds. Put on one zero, their energies agreed within 0.13 meV per atom in nine of ten, but about one magnetic run in fifty ended in another state."}, "notes": ["The hull is built from a list of measured and predicted phases of these elements, in the same method. Most of those were relaxed by a learned potential and then loosely by DFT, which in a few left the potential's cell as it was.", "In our tests the cohesive energies of 22 transition metals missed by 0.4 eV per atom on average, and a compound carries its elements' errors in proportion.", "A label such as As1 counts that element's sites, in the structure's order.", "The formation energy is relative to fcc Cu, grey As and Cl₂ molecules.", "r²SCAN binds monovalent Cu in halides too weakly against divalent Cu and the metal, by 0.3 to 0.5 eV for each Cu atom in our tests against measurement. So it makes the real CuCl, CuBr and CuI unstable, and halides with less Cu too stable.", "r²SCAN+rVV10 puts Cu's and Ag's filled d levels too high, so such a compound's gap is typically 0.6 to 1.1 eV too narrow, and can close."], "caution": "Some of these results are doubtful; see the notes after them.", "values": {"formation_energy_eV_per_atom": -0.274, "energy_above_hull_meV_per_atom": 92, "cohesive_energy_eV_per_atom": 3.17, "band_gap_eV": 0.45, "gap_is_direct": false, "least_direct_gap_eV": 0.88, "density_g_per_cm3": 5.06, "volume_Å3_per_atom": 20.41, "magnetic_order": "none", "dimensions_of_bonding": 2, "is_polar": true, "nearest_neighbours_Å": {"Cu–Cl": 2.33, "As–As": 2.51}, "neighbours": {"Cu": "3 Cl at 2.33 Å and 3 As at 2.77 Å [CuCl₃As₃ octahedron, angles 81 to 101°]", "As1": "3 As at 2.51 Å and 3 Cu at 2.77 Å", "As2": "3 As at 2.51 Å", "Cl": "3 Cu at 2.33 Å"}, "shortest_distances_of_other_pairs_Å": {"Cu–Cu": 3.58}, "lowest_mixture_of_other_formulas": [{"formula": "CuAsCl", "space_group": "P-3m1", "share_of_atoms": 0.75, "formation_energy_eV_per_atom": -0.467, "structure_is_from": "our own calculations"}, {"formula": "As", "share_of_atoms": 0.25}], "energy_above_that_mixture_meV_per_atom": 76}, "structure": {"cell": {"a": 3.584, "c": 22.017}, "sites": [["Cu", "3a", 0, 0, 0], ["As", "3a", 0, 0, 0.2498], ["As", "3a", 0, 0, 0.5189], ["Cl", "3a", 0, 0, 0.7152]], "relaxed_in": "r²SCAN+rVV10", "before_relaxation": {"source": "a calculated one from the Alexandria database", "space_group": "R3m", "cell": {"a": 3.655, "c": 24.256}, "sites": [["Cu", "3a", 0, 0, 0], ["As", "3a", 0, 0, 0.2531], ["As", "3a", 0, 0, 0.5277], ["Cl", "3a", 0, 0, 0.7066]]}}, "notes_on_the_results": {"notes": ["DFT reaches this structure both by itself and after a learned potential has taken the relaxation's first steps. No distortion of lower symmetry was looked for, except any that an order of spins or orbitals brings, so the crystal may be unstable against one.", "With a gap as narrow as this crystal's, r²SCAN+rVV10 can put the wrong valley lowest, as it does in Ge.", "Through its 3 As and 3 Cl, Cu shares edges with 6 Cu.", "The strongest bonds, judged by their lengths, form layers, and the shortest contact between those is As–Cl at 3.66 Å.", "The crystal lies 92 meV per atom above another structure of this formula, one from our own calculations in space group R3m too but with its atoms arranged differently. That structure has a formation energy of −0.366 eV per atom and 21.5 Å³ per atom, and is listed with 4 atoms in its primitive cell. On its own mesh of k-points, that structure's gap is 0.7 eV in r²SCAN+rVV10 (a full calculation, which looks between those k-points, may find it up to 1 eV narrower, or closed).", "No moments survive from a start with parallel spins.", "The band gap is indirect, from a point near k = (0.09, 0.09, 1.5) to a point near k = (0.33, 0.34, 0.5). The least direct gap lies at a point near k = (0.33, 0.34, 0.5). Here k is in the reciprocal axes of the conventional cell."]}, "run_times": {"relaxation_and_ground_state": ["The learned potential PET-MAD, first guess at the structure, which DFT may not use (4 atoms): 15 s on 4 vCPUs (Intel Xeon).", "r²SCAN+rVV10 single point, 4 runs (4 atoms): from 4 s (100 k-points, spin-polarised) to 6 s (512 k-points) on 4 vCPUs (AMD EPYC), summing to 22 s.", "r²SCAN+rVV10 relaxation, 4 runs (4 atoms): from 6 s (128 k-points, 2 steps) to 11 s (256 k-points, 7 steps) on 4 vCPUs (AMD EPYC), summing to 35 s.", "r²SCAN+rVV10 single point with band energies, 4 runs (4 atoms, 338 k-points): from 4 s (bands at 15 k-points) to 13 s (bands at 158 k-points) on 4 vCPUs (AMD EPYC), summing to 30 s.", "Together these used 6.8 vCPU-minutes."]}}